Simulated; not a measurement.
{"material": "amorphous SiO₂/largely crystalline HfO₂ with an oxide layer of 50% Sn and 50% Ti, at 10.9×10¹⁴ cations/cm²", "family": "thinner and thicker dipole layers between amorphous silica and largely crystalline hafnia", "design": {"dopant": "Ti", "codopant": "Sn", "share": 50, "cations": 12}, "added_cations_1e14_per_cm2": {"Sn": 5.44, "Ti": 5.44}, "method": "Learned potentials made this structure. NEP89 quenched the two films, and PET-MAD relaxed them, and then, with every mass set to 25 u, melted the middle of the stack at 5000 K, held it at 3200 K for 4.5 ps, cooled it to 1400 K in 9 ps and then to 100 K, and relaxed it. r²SCAN at 500 eV (PAW, Γ point, dipole correction) then relaxed it for up to 12 steps, towards 0.12 eV/Å. Atoms tagged 0 stayed where the potentials put them, and those tagged 2 moved as one body. The undoped stacks' and crystalline oxides' values were calculated beforehand in the DFT code, with the same PAW files. A threshold shift is the vacuum step of a blank, which is the same stack with a layer of HfO₂, less this stack's. The blank's layer has as many cations as this one. What HSE06 adds to the blank is taken from a blank with eight. No cell was tested for whether bonds still join the silica to the hafnia.", "check_against_measurements": "At this dose the method failed its check. With La, Al and Y, mean shifts from the blank were 0.37 V off, where predicting no shift gives 0.29, though the three came out in the measured order. From the stack with no layer, which wasn't the check's zero, they were 0.20 V off. The measured values were interpolated or scaled from other doses, and the other elements and quantities are unchecked at this one. No measured shift was compared for Sn. Measured with Ti alone, in other stacks: about +0.25 V for 1 nm of its oxide (Maeng et al., Applied Physics Letters 96, 082905, 2010).", "limits": "There is no silicon channel, gate metal or fixed charge, and the layer was put at the interface by hand. The potentials have no explicit long-range electrostatics. PET-MAD's energies favour large dipoles more than r²SCAN's do, so it probably exaggerates differences between layers. The slab's free faces can set its gap. The melt's height is fixed by an assumed volume for each oxide, which the added thickness mostly repeats.", "note": "This is one small glass. Its step scatters from glass to glass by 0.6 to 1.2 V, depending on the layer, so only the mean of many is a prediction. A state's shares are as the DFT code divides it among the atoms, and another division would give other shares.", "zero_of_the_shifts": "The blank only adds HfO₂ to HfO₂, which should shift nothing, yet its vacuum step lies 0.41 ± 0.05 V from that of the stack with no layer, for an unknown cause. So the zero of these shifts is unsure by about that much, and those from the blank were mostly more negative than the measured ones. This layer's mean shift is negative from the blank and positive from the stack with no layer, so the calculation doesn't show which way it moves a threshold.", "threshold_shift_of_all_cells_V": {"mean": -0.137, "standard_error": 0.065, "cells": 120, "mean_from_the_stack_with_no_layer": 0.294}, "r2SCAN": {"vacuum_step_hafnia_less_silica_eV": -2.957, "slab_gap_eV": 1.975, "highest_filled_state_shares": {"Si": 0.03, "O": 0.94, "Hf": 0.0, "Sn": 0.0, "Ti": 0.02}, "lowest_empty_state_shares": {"Si": 0.01, "O": 0.44, "Hf": 0.02, "Sn": 0.25, "Ti": 0.28}, "threshold_shift_V": 0.986, "largest_force_left_eV_per_angstrom": 0.094, "dopants": {"Sn": {"effective_coordination_number": 4.86, "oxygen_bond_angstrom": 2.027, "share_of_its_oxygens_on_Si": 0.08, "share_of_its_oxygens_on_Hf": 0.54}, "Ti": {"effective_coordination_number": 4.11, "oxygen_bond_angstrom": 1.861, "share_of_its_oxygens_on_Si": 0.24, "share_of_its_oxygens_on_Hf": 0.33}}, "Si_O_Si_bridges": 44, "oxygens_on_one_Si": 9, "O_O_bonds": 0}, "structure_from_the_learned_potentials": {"cell_angstrom": [10.5, 10.5, 30.0], "elements": "Si O Si O O Si Si O Si O O O O Si O Si O O O O Si O Si O O Si Si Si O O O O Si O O Si O O O Si O O O Si O Si O O O O O O O Si Si O O O O O O O Si Si Si O Si O O Si O O O Hf O O O Hf Hf O Hf O O O O O O O O O O Hf O O O Hf O O O Hf O O O O O Hf O O O Hf O Hf O Hf Hf O Hf O O O O O Hf Hf O Hf Hf O O O Hf O Hf Hf O O Hf O O O Hf O Hf Hf O Sn O Sn Ti O Ti O Sn O O Sn O O Ti O O Sn O O Sn O O O O O O Ti O Ti O O O O O Ti", "tags": "000011000110111111111010000111101010110101001101010011001110000000001100122111212212122122211111112122112221221221221211122211112212211221222111111111111111111111111111111111111111", "positions_angstrom": [[4.75, 7.036, 8.452], [2.42, 5.132, 5.706], [0.911, 1.338, 5.97], [9.968, 1.146, 5.202], [8.254, 0.716, 11.771], [7.247, 5.56, 9.099], [4.015, 5.354, 6.083], [6.361, 6.863, 8.662], [9.177, 10.267, 5.634], [0.054, 9.778, 11.594], [5.565, 0.899, 11.775], [8.077, 5.046, 7.804], [1.924, 4.334, 12.353], [3.971, 0.704, 12.007], [6.129, 4.533, 9.752], [9.837, 0.68, 11.346], [3.042, 4.314, 10.007], [0.861, 6.655, 11.363], [4.506, 0.273, 9.034], [2.164, 8.988, 9.004], [1.728, 4.75, 9.162], [4.184, 5.686, 7.692], [3.618, 9.428, 9.633], [8.884, 2.545, 7.916], [4.571, 6.675, 5.295], [6.017, 2.934, 6.058], [1.333, 4.062, 6.299], [6.946, 1.5, 11.25], [3.42, 9.927, 11.18], [6.325, 3.762, 16.961], [0.059, 1.802, 12.348], [9.097, 10.41, 7.274], [0.636, 5.094, 11.643], [2.568, 8.235, 5.314], [3.091, 2.017, 11.533], [8.727, 3.839, 6.943], [9.213, 1.55, 14.583], [6.92, 1.359, 9.621], [7.56, 3.459, 5.854], [10.431, 8.118, 11.456], [10.188, 4.301, 6.306], [7.029, 3.068, 11.7], [1.618, 2.688, 5.464], [0.97, 7.788, 8.667], [1.619, 6.302, 8.716], [0.197, 1.94, 13.976], [4.386, 8.223, 7.391], [3.855, 0.501, 13.591], [6.209, 0.022, 7.31], [9.863, 0.991, 9.752], [0.701, 8.116, 7.132], [10.209, 9.089, 5.114], [0.487, 4.384, 10.17], [3.135, 3.631, 11.479], [6.171, 10.5, 5.68], [0.667, 1.459, 7.57], [10.319, 8.098, 9.732], [4.592, 4.029, 12.022], [4.312, 7.898, 9.772], [5.818, 1.536, 5.219], [7.659, 10.104, 5.104], [1.819, 3.884, 7.821], [4.148, 8.184, 5.768], [5.887, 1.155, 8.42], [1.2, 8.951, 5.828], [4.926, 4.071, 5.666], [9.696, 1.158, 8.16], [5.078, 9.391, 5.179], [2.05, 0.162, 17.351], [6.038, 4.334, 11.376], [1.77, 10.483, 5.84], [5.759, 2.565, 7.629], [4.083, 6.618, 18.796], [4.244, 2.448, 24.471], [0.244, 9.452, 22.883], [6.585, 5.544, 18.996], [8.683, 9.455, 19.607], [5.185, 9.513, 20.701], [6.91, 7.698, 23.368], [1.314, 7.726, 21.275], [4.247, 5.947, 24.47], [3.101, 0.699, 24.893], [9.335, 7.487, 20.917], [5.543, 7.696, 24.841], [9.733, 0.106, 17.539], [0.246, 5.95, 22.883], [5.495, 9.451, 22.885], [6.59, 7.721, 20.763], [0.291, 4.198, 24.838], [8.02, 2.448, 23.08], [8.023, 5.948, 23.078], [2.409, 4.143, 19.156], [6.54, 2.446, 19.369], [6.268, 10.094, 18.952], [6.534, 4.252, 21.247], [5.217, 6.067, 20.555], [9.064, 2.448, 19.265], [10.484, 9.013, 15.666], [8.351, 4.198, 24.891], [0.032, 5.832, 20.844], [5.492, 2.449, 22.884], [3.103, 7.699, 24.892], [1.464, 5.951, 19.418], [4.071, 7.69, 21.074], [0.241, 2.447, 22.88], [9.496, 2.447, 24.468], [3.1, 4.199, 24.896], [9.348, 0.743, 21.133], [5.542, 4.197, 24.84], [9.499, 9.447, 24.471], [6.62, 0.638, 21.257], [9.495, 5.947, 24.468], [0.294, 0.699, 24.84], [7.882, 4.042, 19.723], [1.659, 4.198, 23.367], [2.773, 9.449, 23.081], [2.544, 0.674, 19.43], [5.495, 5.948, 22.883], [0.031, 6.236, 15.45], [9.179, 5.582, 19.099], [1.372, 4.122, 21.192], [8.353, 0.7, 24.895], [4.246, 9.448, 24.47], [6.909, 0.698, 23.37], [9.307, 4.155, 21.167], [10.284, 9.388, 20.899], [2.545, 7.778, 19.604], [1.088, 9.443, 19.36], [2.77, 2.449, 23.082], [2.773, 5.947, 23.081], [5.11, 2.536, 20.743], [5.543, 0.7, 24.842], [1.659, 0.698, 23.366], [3.07, 0.271, 15.339], [4.041, 4.324, 20.473], [8.021, 9.449, 23.087], [1.661, 7.698, 23.367], [1.384, 0.702, 21.183], [8.352, 7.696, 24.894], [0.293, 7.7, 24.839], [6.908, 4.198, 23.367], [5.391, 6.114, 16.035], [7.892, 0.79, 19.677], [0.024, 2.427, 20.795], [4.368, 8.741, 16.401], [4.663, 2.728, 17.035], [6.492, 5.707, 12.08], [9.104, 10.452, 15.67], [10.123, 5.944, 17.362], [6.986, 7.667, 17.599], [8.253, 6.155, 12.044], [3.691, 9.461, 19.292], [3.679, 6.895, 16.728], [3.429, 4.473, 17.36], [1.35, 2.426, 19.233], [6.0, 9.51, 17.06], [0.5, 8.026, 13.158], [8.851, 7.808, 11.896], [1.153, 7.791, 14.694], [1.973, 7.774, 17.497], [8.084, 6.039, 14.075], [8.112, 7.578, 19.256], [7.255, 9.953, 15.641], [0.872, 4.526, 17.381], [2.016, 4.199, 15.72], [8.355, 5.78, 10.247], [8.574, 5.173, 16.532], [9.799, 4.983, 12.613], [0.401, 3.515, 14.59], [3.854, 2.308, 18.882], [4.868, 0.783, 16.564], [9.362, 5.102, 14.638], [4.067, 0.8, 20.922], [6.702, 5.576, 17.025], [2.553, 6.088, 15.214], [9.88, 7.663, 17.942], [2.482, 8.919, 14.852], [1.274, 0.992, 14.672], [3.213, 2.587, 15.604], [0.702, 9.395, 17.448]]}, "structure_after_r2SCAN": {"cell_angstrom": [10.5, 10.5, 30.0], "elements": "Si O Si O O Si Si O Si O O O O Si O Si O O O O Si O Si O O Si Si Si O O O O Si O O Si O O O Si O O O Si O Si O O O O O O O Si Si O O O O O O O Si Si Si O Si O O Si O O O Hf O O O Hf Hf O Hf O O O O O O O O O O Hf O O O Hf O O O Hf O O O O O Hf O O O Hf O Hf O Hf Hf O Hf O O O O O Hf Hf O Hf Hf O O O Hf O Hf Hf O O Hf O O O Hf O Hf Hf O Sn O Sn Ti O Ti O Sn O O Sn O O Ti O O Sn O O Sn O O O O O O Ti O Ti O O O O O Ti", "tags": "000011000110111111111010000111101010110101001101010011001110000000001100122111212212122122211111112122112221221221221211122211112212211221222111111111111111111111111111111111111111", "positions_angstrom": [[4.75, 7.036, 8.452], [2.42, 5.132, 5.706], [0.911, 1.338, 5.97], [9.968, 1.146, 5.202], [8.215, 0.695, 11.772], [7.227, 5.547, 9.082], [4.015, 5.354, 6.083], [6.361, 6.863, 8.662], [9.177, 10.267, 5.634], [-0.001, 9.733, 11.629], [5.534, 0.892, 11.813], [8.077, 5.046, 7.804], [1.874, 4.307, 12.359], [3.938, 0.678, 12.006], [6.11, 4.53, 9.756], [9.792, 0.634, 11.333], [3.01, 4.3, 10.023], [0.731, 6.587, 11.357], [4.506, 0.264, 9.043], [2.157, 8.973, 9.013], [1.704, 4.734, 9.16], [4.184, 5.686, 7.692], [3.618, 9.42, 9.621], [8.884, 2.545, 7.916], [4.571, 6.675, 5.295], [6.017, 2.934, 6.058], [1.333, 4.062, 6.299], [6.91, 1.492, 11.261], [3.394, 9.914, 11.167], [6.223, 3.6, 16.968], [0.031, 1.744, 12.336], [9.097, 10.41, 7.274], [0.567, 5.021, 11.631], [2.568, 8.235, 5.314], [3.068, 2.008, 11.571], [8.727, 3.839, 6.943], [9.128, 1.446, 14.542], [6.893, 1.37, 9.64], [7.56, 3.459, 5.854], [10.357, 8.082, 11.424], [10.188, 4.301, 6.306], [6.99, 3.06, 11.722], [1.618, 2.688, 5.464], [0.97, 7.788, 8.667], [1.594, 6.292, 8.75], [0.128, 1.825, 13.958], [4.386, 8.223, 7.391], [3.775, 0.408, 13.584], [6.209, 0.022, 7.31], [9.844, 0.956, 9.752], [0.701, 8.116, 7.132], [10.209, 9.089, 5.114], [0.46, 4.322, 10.156], [3.104, 3.621, 11.49], [6.171, 10.5, 5.68], [0.667, 1.459, 7.57], [10.302, 8.096, 9.721], [4.56, 4.035, 12.023], [4.306, 7.888, 9.775], [5.818, 1.536, 5.219], [7.659, 10.104, 5.104], [1.819, 3.884, 7.821], [4.148, 8.184, 5.768], [5.887, 1.155, 8.42], [1.2, 8.951, 5.828], [4.926, 4.071, 5.666], [9.696, 1.158, 8.16], [5.078, 9.391, 5.179], [1.925, -0.038, 17.315], [6.007, 4.326, 11.372], [1.77, 10.483, 5.84], [5.759, 2.565, 7.629], [3.936, 6.467, 18.731], [4.0, 2.244, 24.415], [-0.0, 9.247, 22.827], [6.433, 5.395, 18.944], [8.501, 9.259, 19.533], [4.981, 9.31, 20.646], [6.666, 7.494, 23.312], [1.098, 7.531, 21.215], [4.003, 5.742, 24.414], [2.857, 0.494, 24.837], [9.127, 7.295, 20.867], [5.299, 7.492, 24.785], [9.62, -0.054, 17.483], [0.002, 5.746, 22.826], [5.25, 9.246, 22.828], [6.389, 7.539, 20.715], [0.047, 3.993, 24.782], [7.776, 2.244, 23.023], [7.778, 5.744, 23.022], [2.2, 3.93, 19.08], [6.324, 2.244, 19.316], [6.074, 9.89, 18.907], [6.324, 4.051, 21.182], [5.015, 5.876, 20.48], [8.854, 2.241, 19.216], [10.325, 8.814, 15.628], [8.107, 3.994, 24.834], [-0.176, 5.633, 20.78], [5.248, 2.245, 22.828], [2.858, 7.495, 24.836], [1.27, 5.752, 19.361], [3.854, 7.472, 21.028], [-0.003, 2.243, 22.824], [9.252, 2.243, 24.411], [2.856, 3.994, 24.839], [9.128, 0.54, 21.089], [5.298, 3.993, 24.784], [9.255, 9.243, 24.415], [6.401, 0.435, 21.206], [9.251, 5.743, 24.412], [0.05, 0.495, 24.784], [7.675, 3.842, 19.657], [1.415, 3.994, 23.311], [2.528, 9.245, 23.024], [2.356, 0.473, 19.375], [5.251, 5.743, 22.827], [-0.052, 6.078, 15.463], [9.003, 5.388, 19.049], [1.15, 3.921, 21.133], [8.109, 0.496, 24.839], [4.002, 9.244, 24.413], [6.665, 0.494, 23.313], [9.09, 3.955, 21.103], [10.095, 9.198, 20.831], [2.353, 7.58, 19.549], [0.913, 9.244, 19.298], [2.526, 2.245, 23.026], [2.529, 5.743, 23.025], [4.894, 2.344, 20.684], [5.298, 0.496, 24.786], [1.415, 0.493, 23.31], [2.978, 0.123, 15.305], [3.837, 4.142, 20.401], [7.777, 9.244, 23.031], [1.417, 7.494, 23.31], [1.154, 0.482, 21.128], [8.108, 7.491, 24.838], [0.049, 7.495, 24.783], [6.664, 3.994, 23.31], [5.269, 5.928, 15.969], [7.686, 0.584, 19.637], [-0.194, 2.222, 20.734], [4.277, 8.585, 16.337], [4.552, 2.566, 17.025], [6.465, 5.694, 12.089], [9.032, 10.337, 15.599], [10.02, 5.775, 17.334], [6.848, 7.49, 17.528], [8.22, 6.144, 12.008], [3.498, 9.26, 19.257], [3.575, 6.755, 16.671], [3.32, 4.288, 17.343], [1.147, 2.214, 19.188], [5.903, 9.356, 16.989], [0.427, 7.926, 13.143], [8.773, 7.815, 11.876], [1.056, 7.625, 14.667], [1.83, 7.57, 17.438], [8.046, 6.033, 14.074], [7.93, 7.376, 19.202], [7.186, 9.84, 15.622], [0.767, 4.313, 17.341], [1.928, 4.038, 15.686], [8.34, 5.756, 10.239], [8.468, 5.009, 16.482], [9.729, 4.89, 12.605], [0.338, 3.382, 14.573], [3.656, 2.114, 18.827], [4.765, 0.63, 16.546], [9.248, 4.993, 14.594], [3.855, 0.609, 20.871], [6.59, 5.423, 16.962], [2.461, 5.912, 15.183], [9.738, 7.474, 17.926], [2.365, 8.773, 14.856], [1.156, 0.837, 14.682], [3.121, 2.43, 15.577], [0.561, 9.21, 17.382]]}, "run_times": ["melt and quench of 2 cells with the learned potential PET-MAD, 64 runs (180 atoms): 2,502 to 6,397 s each on 4 vCPUs (AMD EPYC, Intel Xeon).", "r²SCAN relaxation, 127 runs (180 atoms): 124 to 801 s each on 16 vCPUs (AMD EPYC, Intel Xeon).", "HSE06 single point, 4 runs (180 atoms): 538 to 1,555 s each on 16 vCPUs (AMD EPYC, Intel Xeon)."]}